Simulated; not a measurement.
{"formula": "Ba2Au6InGe", "space_group": "C2/m", "property": "plasma frequency and Fermi velocity", "method": {"name": "r²SCAN", "program": "The DFT code and BoltzTraP2 26.3.1", "known_error": "In our tests on 28 metals, its plasma frequencies missed the measured ones by 13% in the median and were mostly too high, most of all in the magnets Fe and FeSn, at 1.7 and 2.6 times the measured."}, "notes": ["BoltzTraP2 interpolated the bands from 4537 irreducible k-points. The sums over the Fermi surface are at 300 K, without spin–orbit coupling. The plasma frequency is Drude's, unscreened. All electrons are taken to have one mean free path λ, which isn't calculated. Correlations that make electrons heavier are left out."], "values": {"plasma_frequency_eV": 3.72, "rms_fermi_velocity_1e5_m_per_s": 6.31, "resistivity_times_mean_free_path_1e-16_ohm_m2": 23.6, "lowest_plasma_frequency_eV": 2.77, "highest_plasma_frequency_eV": 4.64, "resistivity_times_mean_free_path_along_best_axis_1e-16_ohm_m2": 16.1, "resistivity_times_mean_free_path_along_worst_axis_1e-16_ohm_m2": 38.8}, "structure": {"cell": {"a": 12.708, "b": 6.111, "c": 8.68, "beta": 129.83}, "sites": [["Ba", "4i", 0.2501, 0, 0.7986], ["Au", "4i", 0.2509, 0, 0.38], ["Au", "8j", 0.0215, 0.2549, 0.278], ["In", "2a", 0, 0, 0], ["Ge", "2d", 0, 0.5, 0.5]], "relaxed_in": "r²SCAN", "starting_structure": "a calculated one from the Alexandria database"}, "ground_state": {"method": "r²SCAN", "program": "dft", "energy_above_hull_meV_per_atom": 87, "magnetic_order": "none"}, "notes_on_the_results": {"notes": ["The plasma frequency is 4.64 eV at 2° from c, 3.51 along b and 2.77 at 2° from the normal to the bc plane, with a root mean square of 3.72. On their own k-mesh, these sums have 0.34 states per eV and atom at the Fermi level.", "The resistivity times λ is 16.1 × 10⁻¹⁶ Ω m² at 2° from c, 25.5 along b and 38.8 at 2° from the normal to the bc plane, with a harmonic mean of 23.6."]}, "run_times": {"this_property": ["r²SCAN single point with band energies, 13 runs (10 atoms, 180 k-points): from 13 s (bands at 86 k-points) to 69 s (bands at 1,134 k-points) on 16 vCPUs, summing to 9.2 min.", "BoltzTraP2, band interpolation and Boltzmann transport, 4 runs (10 atoms): from 3 s (4 bands, 86 irreducible k-points) to 12 s (5 bands, 1,656 irreducible k-points) on 4 vCPUs, summing to 23 s.", "BoltzTraP2, band interpolation and Boltzmann transport (10 atoms, 5 bands, 4,537 irreducible k-points): 41 s on 32 vCPUs (AMD EPYC).", "Together these used 2.8 vCPU-hours."]}}